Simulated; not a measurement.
{"formula": "Y20Ge12C", "space_group": "P2/m", "property": "relaxed structure and formation energy", "method": {"name": "r²SCAN", "program": "dft", "known_error": "On alloys and other crystals with few anions or none in our tests, it missed measured formation enthalpies by 0.05 eV per atom and volumes by 1.5% on average. Its competing phases and elements may have used any of our builds. Put on one zero, their energies agreed within 0.13 meV per atom in nine of ten, but about one magnetic run in fifty ended in another state."}, "notes": ["A learned potential took the relaxation's first steps, and DFT finished it. No distortion of lower symmetry was looked for, except any that an order of spins or orbitals brings, so the crystal may be unstable against one.", "The hull is built from a list of measured and predicted phases of these elements, in the same method. Most of those were relaxed by a learned potential and then loosely by DFT, which in a few left the potential's cell as it was.", "In our tests the cohesive energies of 22 transition metals missed by 0.4 eV per atom on average, and a compound carries its elements' errors in proportion.", "The states at the Fermi level are averaged over about 0.1 eV.", "A label such as Y1 counts that element's sites, in the structure's order.", "The formation energy is relative to hcp Y (ferromagnetic in r²SCAN, unlike the real metal; the moments lower that metal by about 40 meV per Y atom), diamond Ge and graphite.", "Our list of phases has no other structure of this formula, so none was compared."], "values": {"formation_energy_eV_per_atom": -0.931, "energy_above_hull_meV_per_atom": 3, "cohesive_energy_eV_per_atom": 5.07, "band_gap_eV": 0.0, "states_at_fermi_level_per_eV_per_atom": 0.49, "unenhanced_sommerfeld_coefficient_mJ_per_K2_per_mol_of_atoms": 1.15, "density_g_per_cm3": 5.47, "volume_Å3_per_atom": 24.5, "magnetic_order": "none", "dimensions_of_bonding": 3, "is_polar": false, "nearest_neighbours_Å": {"Y–C": 2.46, "Y–Ge": 2.92}, "neighbours": {"Y1, Y2 and Y4": "6 Ge at 3.03 to 3.10 Å and 8 Y (2 at 3.24 and 6 at 3.64 to 3.76 Å)", "Y3": "6 Ge (2 at 3.04, 2 at 3.05 and 2 at 3.07 Å) and 8 Y at 3.24 to 3.68 Å", "Y5 and Y7": "1 C at 2.46 to 2.47 Å, 5 Ge at 2.95 to 3.72 Å and 8 Y at 3.43 to 3.76 Å", "Y6": "5 Ge at 2.92 to 3.55 Å and 6 Y (2 at 3.57, 2 at 3.64 and 2 at 3.69 Å)", "Y8": "5 Ge (3 at 2.92 to 3.05 and 2 at 3.46 to 3.51 Å) and 10 Y at 3.56 to 3.87 Å", "Ge1": "9 Y at 2.95 to 3.72 Å and 1 Ge at 3.56 Å", "Ge2 and Ge4": "9 Y at 2.92 to 3.55 Å", "Ge3": "9 Y at 2.95 to 3.70 Å and 2 Ge at 3.67 and 3.70 Å", "C": "6 Y (2 at 2.46 and 4 at 2.47 Å) [CY₆ octahedron]"}, "lowest_mixture_of_other_formulas": [{"formula": "Y15Ge9C", "space_group": "P6_3mc", "share_of_atoms": 0.758, "formation_energy_eV_per_atom": -0.936, "structure_is_by_analogy": true}, {"formula": "Y5Ge3", "space_group": "P6_3/mcm", "share_of_atoms": 0.242, "formation_energy_eV_per_atom": -0.927, "structure_is_from": "the Materials Project"}], "energy_above_that_mixture_meV_per_atom": 3}, "structure": {"cell": {"a": 6.475, "b": 14.704, "c": 8.493, "beta": 90.01}, "sites": [["Y", "2i", 0, 0.3367, 0], ["Y", "2j", 0.5, 0.3285, 0], ["Y", "2k", 0, 0.1699, 0.5], ["Y", "2l", 0.5, 0.1626, 0.5], ["Y", "2m", 0.2266, 0, 0.7668], ["Y", "2n", 0.2548, 0.5, 0.2567], ["Y", "4o", 0.2273, 0.1166, 0.117], ["Y", "4o", 0.2517, 0.3788, 0.6208], ["Ge", "2m", 0.2411, 0, 0.3989], ["Ge", "2n", 0.2572, 0.5, 0.894], ["Ge", "4o", 0.2442, 0.1995, 0.8007], ["Ge", "4o", 0.2529, 0.3032, 0.3029], ["C", "1a", 0, 0, 0]], "relaxed_in": "r²SCAN", "before_relaxation": {"source": "a guess, made by putting other elements into another crystal's structure, and relaxing or resizing it with learned potentials", "space_group": "P2/m", "cell": {"a": 6.497, "b": 14.707, "c": 8.494, "beta": 90.04}, "sites": [["Y", "2i", 0, 0.3392, 0], ["Y", "2j", 0.5, 0.3261, 0], ["Y", "2k", 0, 0.1705, 0.5], ["Y", "2l", 0.5, 0.1614, 0.5], ["Y", "2m", 0.2277, 0, 0.7684], ["Y", "2n", 0.2593, 0.5, 0.257], ["Y", "4o", 0.2223, 0.1172, 0.1182], ["Y", "4o", 0.2519, 0.3791, 0.6207], ["Ge", "2m", 0.2357, 0, 0.4009], ["Ge", "2n", 0.2637, 0.5, 0.8942], ["Ge", "4o", 0.2409, 0.2, 0.8004], ["Ge", "4o", 0.2519, 0.3033, 0.303], ["C", "1a", 0, 0, 0]]}}, "notes_on_the_results": {"notes": ["The relaxed crystal is itself among the listed phases, one built by analogy with a form of Y₂₀Si₁₂C.", "No lower state came from starting with parallel or opposed spins."]}, "run_times": {"relaxation_and_ground_state": ["The learned potential PET-MAD, first guess at the structure, which DFT may not use (33 atoms): 10 s on 4 vCPUs (AMD EPYC).", "r²SCAN single point, 15 runs: from 19 s (33 atoms, 48 k-points, light settings) to 7.7 min (66 atoms, 24 k-points, spin-polarised, light settings) on 16 vCPUs (Intel Xeon), summing to 23 min.", "r²SCAN relaxation (33 atoms, 48 k-points, 6 steps): 80 s on 16 vCPUs (Intel Xeon).", "r²SCAN single point with band energies (33 atoms, 60 k-points, bands at 108 k-points): 88 s on 16 vCPUs (Intel Xeon).", "Together these used 6.9 vCPU-hours."]}}